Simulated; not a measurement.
{"formula": "Cs3Au2Br", "space_group": "P4/mmm", "property": "relaxed structure and formation energy", "method": {"name": "r²SCAN", "program": "our DFT code", "known_error": "On alloys and other crystals with few anions or none in our tests, it missed measured formation enthalpies by 0.05 eV per atom and volumes by 1.5% on average. Its competing phases and elements may have used any of our builds. Put on one zero, their energies agreed within 0.13 meV per atom in nine of ten, but about one magnetic run in fifty ended in another state."}, "notes": ["A learned potential took the relaxation's first steps, and DFT finished it. No distortion of lower symmetry was looked for, except any that an order of spins or orbitals brings, so the crystal may be unstable against one.", "The values with spin–orbit coupling rest on a further run, with no atom moved. All the others leave it out. In our tests on six compounds, our DFT code and VASP differed by 0.01 eV per atom on average in the coupling's effect on the formation energy.", "The hull is built from a list of measured and predicted phases of these elements, in the same method. Most of those were relaxed by a learned potential and then loosely by DFT, which in a few left the potential's cell as it was.", "In our tests the cohesive energies of 22 transition metals missed by 0.4 eV per atom on average, and a compound carries its elements' errors in proportion.", "A label such as Cs1 counts that element's sites, in the structure's order.", "The formation energy is relative to bcc Cs, fcc Au and solid Br₂.", "In an intermetallic compound, boride, carbide or silicide of a transition metal, the gap in r²SCAN can be too wide as well as too narrow."], "structure": {"cell": {"a": 4.289, "c": 12.927}, "sites": [["Cs", "1a", 0, 0, 0], ["Cs", "2g", 0, 0, 0.3334], ["Au", "2h", 0.5, 0.5, 0.1635], ["Br", "1d", 0.5, 0.5, 0.5]], "relaxed_in": "r²SCAN", "before_relaxation": {"source": "a calculated one from the Alexandria database", "space_group": "P4/mmm", "cell": {"a": 4.369, "c": 13.167}, "sites": [["Cs", "1a", 0, 0, 0], ["Cs", "2g", 0, 0, 0.3351], ["Au", "2h", 0.5, 0.5, 0.1646], ["Br", "1d", 0.5, 0.5, 0.5]]}}, "values": {"formation_energy_eV_per_atom": -0.912, "energy_above_hull_meV_per_atom": 8, "cohesive_energy_eV_per_atom": 2.62, "band_gap_eV": 2.06, "gap_is_direct": false, "least_direct_gap_eV": 2.55, "density_g_per_cm3": 6.09, "volume_Å3_per_atom": 39.64, "magnetic_order": "none", "formation_energy_with_spin_orbit_eV_per_atom": -0.87, "band_gap_with_spin_orbit_eV": 2.01, "least_direct_gap_with_spin_orbit_eV": 2.21, "dimensions_of_bonding": 3, "is_polar": false, "nearest_neighbours_Å": {"Cs–Au": 3.7, "Cs–Br": 3.72}, "neighbours": {"Cs1": "8 Au at 3.70 Å and 6 Cs (4 at 4.29 and 2 at 4.31 Å)", "Cs2": "4 Br at 3.72 Å, 4 Au at 3.74 Å and 6 Cs (4 at 4.29 and 2 at 4.31 Å)", "Au": "8 Cs (4 at 3.70 and 4 at 3.74 Å)", "Br": "8 Cs at 3.72 Å [BrCs₈ cube]"}, "lowest_mixture_of_other_formulas": [{"formula": "CsAu", "space_group": "Cmcm", "share_of_atoms": 0.667, "formation_energy_eV_per_atom": -0.366, "structure_is_from": "Alexandria"}, {"formula": "CsBr", "space_group": "Pm-3m", "share_of_atoms": 0.333, "formation_energy_eV_per_atom": -2.027, "structure_is_from": "the Materials Project"}], "energy_above_that_mixture_meV_per_atom": 8}, "notes_on_the_results": {"notes": ["The CsAu in the mixture lies 6 meV per atom below a measured form, which is in space group Pm-3m (COD 1517937).", "Another structure of this formula, one from Alexandria in space group Immm, lies 39 meV per atom above the crystal.", "No moments survive from a start with parallel spins.", "The band gap is indirect, from M to R. The least direct gap lies at M."]}, "run_times": {"relaxation_and_ground_state": ["The learned potential PET-MAD, first guess at the structure, which DFT may not use (6 atoms): 10 s on 4 vCPUs (Intel Xeon).", "Our DFT code, r²SCAN single point, 2 runs (6 atoms): 9 s (32 k-points) and 10 s (36 k-points, spin-polarised) on 4 vCPUs (Intel Xeon).", "Our DFT code, r²SCAN relaxation, 2 runs (6 atoms): 12 s (144 k-points, 4 steps) and 14 s (36 k-points, 6 steps) on 4 vCPUs.", "Our DFT code, r²SCAN single point with band energies, 2 runs (6 atoms, 36 k-points): 5 s (bands at 10 k-points) and 7 s (bands at 40 k-points) on 4 vCPUs (Intel Xeon).", "Our DFT code, r²SCAN+SOC single point with band energies (6 atoms, 32 k-points, bands at 8 k-points): 13 s on 4 vCPUs (AMD EPYC).", "Together these used 5.3 vCPU-minutes."]}}